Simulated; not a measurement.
{"formula": "Ba2CoReO6", "space_group": "Fm-3m", "property": "electric field gradients and quadrupole couplings", "method": {"name": "r²SCAN+U (U = 2.3 eV on Co)", "program": "dft", "known_error": "In our tests on 74 crystals, none a known magnet or with a U, 83 quadrupole couplings lay typically 10% from the measured ones, but small ones can be far off, and in four salts with nearly degenerate d orbitals Fe's Mössbauer splittings were mostly 1.6 to 3 times too large."}, "notes": ["The gradients are for atoms at rest. Vzz is the tensor's principal value of largest size. A coupling is the size of eQVzz/h, for the isotope's tabulated quadrupole moment Q (Stone, IAEA, INDC(NDS)-0833, 2021).", "Spin–orbit coupling is left out, which can move the gradients at and beside Re. In our tests it moved some heavy elements' by next to nothing, and Bi's in Bi₂Se₃ by over half.", "The gradients are those of the magnetic state, whose order, uneven filling of the orbitals or slight distortion can give a site a gradient or an asymmetry that the structure's symmetry forbids. Where it makes a site's atoms differ, the largest is given. An NQR line leaves out the hyperfine field of that order, which would split it.", "The remaining notes are on the crystal's structure and ground state.", "The magnetic orders were compared without spin–orbit coupling, which is strong on Re, and can change which is lowest.", "r²SCAN+U can choose the wrong magnetic order, or give one to a crystal that really has none."], "caution": "The crystal's structure or ground state is in some doubt; see the notes after the results.", "values": {"sites": {"Ba": {"Vzz_1e21_V_per_m2": -1.96, "asymmetry": 0.0, "isotope": "137Ba", "quadrupole_coupling_size_MHz": 11.2, "highest_NQR_line_MHz": 5.6}, "Co": {"Vzz_1e21_V_per_m2": 8.82, "asymmetry": 0.0, "isotope": "59Co", "quadrupole_coupling_size_MHz": 89.6, "highest_NQR_line_MHz": 19.2}, "Re": {"Vzz_1e21_V_per_m2": null}, "O": {"Vzz_1e21_V_per_m2": 4.37, "asymmetry": 0.4, "Vzz_axis": "along ⟨100⟩ (along its bonds to Co and Re)", "isotope": "17O", "quadrupole_coupling_size_MHz": 2.71, "highest_NQR_line_MHz": 0.789}}}, "structure": {"cell": {"a": 8.095}, "sites": [["Ba", "8c", 0.25, 0.25, 0.25], ["Co", "4a", 0, 0, 0], ["Re", "4b", 0.5, 0.5, 0.5], ["O", "24e", 0.2625, 0, 0]], "relaxed_in": "r²SCAN+U (U = 2.3 eV on Co)", "starting_structure": "a calculated one from the Materials Project"}, "ground_state": {"method": "r²SCAN+U", "program": "dft", "energy_above_hull_meV_per_atom": 12, "magnetic_order": "ferrimagnetic"}, "notes_on_the_results": {"notes": ["In 10²¹ V/m², Vzz comes out as −22.1 (asymmetry 0.00) at Re. That isn't given as a value, since this run lacks the harder PAW data that we use for that element.", "By Löwdin's projections, O's p orbital along the axis of Vzz holds 1.61 electrons, and the two across it 1.68 each on average. These counts move charge from anions to cations, so they compare only between sites with like neighbours, and to about 0.03 electron. In our tests an imbalance of under 0.2 electron followed the gradient poorly.", "The remaining notes are on the crystal's structure and ground state.", "The lowest calculated mixture of competing phases rests on the fitted energy of Co, with which that metal's compounds are usually off by 0.1 eV for each of its atoms, and seldom by over 0.3. Alloys and other metal-rich compounds of Co are left out in r²SCAN+U, and one of them might lower the mixture.", "The electrons with a U may settle in several states, and this is the lowest that a search found in this cell.", "The crystal has moments on Re, which has no U, and in our tests on such compounds so narrow a gap in r²SCAN+U was typically a seventh of HSE06's."]}, "run_times": {"this_property": ["r²SCAN+U single point with electric field gradients (10 atoms, 8×8×8 k-mesh, spin-polarised): 55 s on 4 vCPUs (AMD EPYC).", "r²SCAN+U single point (10 atoms, 8×8×8 k-mesh, spin-polarised): 74 s on 4 vCPUs (AMD EPYC).", "Together these used 8.6 vCPU-minutes."]}}